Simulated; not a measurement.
{"formula": "Na6NiO4", "space_group": "Cc", "property": "magnetic ground state among collinear orders", "method": {"name": "r²SCAN+U (U = 2.4 eV on Ni)", "program": "dft", "known_error": "On oxides and halides with a U in our tests, it told rightly whether a magnet has a net moment or is an antiferromagnet in 158 of 184, missed measured ordered moments by 0.3 μB on average, and gave an order to 10 of 11 that really have none. Its competing phases and elements may have used any of our builds. Put on one zero, their energies agreed within 0.13 meV per atom in nine of ten, but about one magnetic run in fifty ended in another state."}, "notes": ["The moments are spins alone, and a site's is that within a sphere whose radius is about 0.4 of its atom's shortest bond.", "A label such as O4 counts that element's sites, in the structure's order.", "In our tests on oxides of divalent Mn or Ni, the gap in r²SCAN with a U was mostly too narrow, by up to 1.8 eV.", "With a U, an order of the d orbitals can distort a crystal far more than it really does."], "caution": "Some of these results are doubtful; see the notes after them.", "values": {"magnetic_order": "ferromagnetic", "kind_of_order_is_decided_in_this_method": false, "net_moment_μB_per_formula_unit": 2.0, "magnetisation_T": 0.16, "site_moments_μB": {"Ni": 1.6, "O4": 0.06, "O2": 0.06, "O3": 0.06, "O1": 0.06}, "list_of_orders": [{"order": "spins opposed in all of the Ni–Ni pairs at 5.21 Å and none at 5.24 Å", "energy_meV_per_magnetic_atom": -0.3}, {"order": "spins opposed in none of the Ni–Ni pairs at 5.21 Å and all at 5.24 Å", "energy_meV_per_magnetic_atom": -0.2}, {"order": "spins opposed in all of the Ni–Ni pairs at 5.21 Å and half at 5.24 Å", "energy_meV_per_magnetic_atom": -0.1}, {"order": "spins opposed in all of the Ni–Ni pairs at 5.21 Å and all at 5.24 Å", "energy_meV_per_magnetic_atom": -0.1}, {"order": "parallel spins", "energy_meV_per_magnetic_atom": 0}]}, "structure": {"cell": {"a": 7.527, "b": 13.072, "c": 5.803, "beta": 90.01}, "sites": [["Na", "4a", 0, 0.0374, 0], ["Na", "4a", 0.0007, 0.3568, 0.3282], ["Na", "4a", 0.2023, 0.2342, 0.0007], ["Na", "4a", 0.2136, 0.4284, 0.827], ["Na", "4a", 0.289, 0.0714, 0.3288], ["Na", "4a", 0.3074, 0.2693, 0.4929], ["Ni", "4a", 0.0063, 0.1654, 0.6092], ["O", "4a", 0.2208, 0.0918, 0.7205], ["O", "4a", 0.2841, 0.4045, 0.2152], ["O", "4a", 0.497, 0.1896, 0.2157], ["O", "4a", 0.4973, 0.3315, 0.7693]], "relaxed_in": "r²SCAN+U (U = 2.4 eV on Ni)", "starting_structure": "a calculated one from the Materials Project"}, "ground_state": {"method": "r²SCAN+U", "program": "dft", "energy_above_hull_meV_per_atom": 22}, "notes_on_the_results": {"notes": ["By their coarse meshes of k-points, the list's energies can be several meV off.", "The lowest orders that were compared lie within 1 meV per magnetic atom of each other, so in this method the crystal would order only below about 10 K, if at all, unless other pairs of spins couple more strongly.", "The crystal's relaxation began in space group P6_3mc with 22 atoms in the primitive cell, and didn't keep that symmetry.", "The magnetic order is undecided, since the lowest states are too close to rank with confidence. One of them has opposed spins and no net moment, and the values are for another.", "No state is clearly lower than this one, of those found from ten collinear starts. The list's distances and energies, per Ni, are from rougher runs with fewer k-points, on the structure relaxed from parallel spins. With the full k-points, and relaxed only where that promised a gain, the best other state lies 0.3 meV per Ni lower. That is so slight that parallel spins are shown by convention. The gap depends on the order: in r²SCAN+U and on the same k-points, another state, with opposed spins and no net moment, has a gap that is 0.06 eV wider. The list leaves out further states, from −0.1 up.", "The electrons with a U may settle in several states, and this is the lowest that a search found in this cell. The orbitals with a U have less symmetry than the starting structure, and the atoms were free to follow. A run that starts from free atoms' orbitals, with high parallel spins, ends instead in a metal. That lies 68 meV per atom above the lowest state that a search of the orbitals finds, with both on a starting guess that a learned potential had relaxed and DFT hadn't."]}}